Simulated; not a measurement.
{"molecule": "WCp2", "what": "How bis(cyclopentadienyl)tungsten ionises, takes up an electron and breaks into ions, in the gas", "formula": "C10H10W", "ligands": {"Cp": "cyclopentadienyl"}, "about": "Each species is calculated as one molecule in vacuum, in its lowest form found. Molecules are chosen to fill series, and some have never been made.", "series": ["The ions of MCp2, in the gas", "The ions of WX2, in the gas", "The ions of WCp2Hₙ, in the gas", "The ions of WCp₂₋ₙHₙ, in the gas", "Ions by the loss of Cp from MCp2, in the gas", "Ions by the loss of X from WX2, in the gas", "Ions by the loss of Cp from WCp2Hₙ, in the gas"], "method": {"program": "PySCF 2.15.1, with density fitting. Our own code converges most of its orbitals, by direct minimisation, moves the atoms, and does some of its sums in a faster order.", "structures": "Relaxed in ωB97X-D3(BJ) and def2-TZVP (def2-SVP on C and H past 12 atoms), with core potentials beyond Kr, and with diffuse s and p functions for an anion. Differences of its forces gave the harmonic vibrations. Hirshfeld's charges and spins rest on spherical, spin-restricted Hartree–Fock atoms in their ground configurations, with fractional fillings.", "search": "A neutral's shapes, conformers and spins were searched with the learned potential OrbMol-v2, and then with DFT. Each ion was relaxed in its likely spins, first in def2-SVP, from the neutral's structure, from forms that the potential proposed and, with up to 8 atoms, from stretched and bent ones. It's the lowest form that any start reached, even if its bonds changed. Other isomers weren't searched for, and may lie lower.", "energies": "Differences of single points on those structures, with all electrons and scalar relativity (X2C), in x2c-TZVPPall with diffuse s, p and d functions (on H, x2c-TZVPall with a diffuse s). Each electronic state is the lowest found in ωB97X-D3(BJ), and the other methods start from it. Open shells are unrestricted, and so is a singlet where that was found to lower it. The main method is ωB97M-V, whose VV10 term is added after convergence, and B2GP-PLYP is a double hybrid. Each species has the spin that is lowest in ωB97M-V, unless all three other functionals put another lower. PBE0, and r²SCAN more so, tend to spread a hole or an extra electron too widely, which makes such ions too stable. An anion counts only if it holds its electron, in ωB97M-V and at its own structure, since the energy of one that doesn't depends on the basis.", "shared_terms": "Every method's value includes the same spin–orbit shift, from two-component X2C with Boettger's screening, in a split-valence basis, with 30% exact and 70% non-collinear Slater exchange, whose spin part is scaled where a transition metal's spin would otherwise change. In tests that scaling itself lowered a state by up to 0.14 eV (2% of an ionisation energy), and which states had it isn't recorded. The shift can also miss much of a degenerate level's lowering, which matters most in small radicals of heavy metals. Adiabatic values and thresholds are for 0 K, with the same unscaled zero-point energies. Vertical ones have none. An affinity is positive where the anion lies below the neutral.", "neutrals_whose_search_was_refined_in_PBE0-D3(BJ)_in_dft": ["WCp2", "Cp"]}, "checks_against_measurements": ["On 24 measured vertical ionisation energies of transition metals' compounds (d⁰ and d¹⁰ halides and oxides, metallocenes and two carbonyls), ωB97M-V is off by a mean of 0.22 eV (2.3%), which passes the limit of 5% that was set beforehand, as do its trends. It had no case like this one, so this counts as unchecked.", "On 23 measured adiabatic ionisation energies of transition metals' compounds (small oxides, carbonyls, Cp compounds and three monofluorides), ωB97M-V is off by a mean of 0.22 eV (2.9%), which passes the limit of 5% that was set beforehand, as do its trends. It had no case like this one, so this counts as unchecked.", "On 36 measured adiabatic electron affinities of transition metals' compounds (mostly oxides and carbonyls, with only two halides), ωB97M-V is off by a mean of 0.20 eV (9.8%), which passes the limit of 12% that was set beforehand, as do its trends. Its mean signed error is -5.6%, and its largest is 0.82 eV. Its differences between related molecules are 32% off, and 71 of the 72 that are clearly not zero have the right sign. The other methods' mean errors are PBE0-D3(BJ) 9.5% on 36, r²SCAN-D4 10.7% on 36, B2GP-PLYP-D3(BJ) 18.5% on 36, CCSD(T) 4.9% on 30.", "On 14 measured vertical detachment energies (two thirds of them of metal halides' closed-shell anions), ωB97M-V is off by a mean of 0.13 eV (2.7%), but that is too few to judge. It gave no value for 1 more. Its mean signed error is -2.0%, and its largest is 0.22 eV. Its differences between related molecules are 17% off, and 5 of the 5 that are clearly not zero have the right sign. The other methods' mean errors are PBE0-D3(BJ) 11.1% on 14, r²SCAN-D4 15.0% on 14, B2GP-PLYP-D3(BJ) 5.4% on 14, CCSD(T) 1.2% on 14.", "On 16 measured thresholds of dissociative ionisation (of halomethanes, three hydrides and three carbonyls), ωB97M-V is off by a mean of 0.25 eV (2.1%), which passes the limit of 3% that was set beforehand, as do its trends. It had no case like this one, so this counts as unchecked.", "Vertical affinities and the other thresholds have no check of their own."], "check_of_the_search": "120 of these molecules, of up to 25 atoms, were drawn at random and calculated again from other starts, with twice the search. Of 63 main-group ones, 59 kept their ionisation energies and adiabatic affinity within 0.05 eV (about 0.5% of an ionisation energy), and in 1 a value changed by over 0.2 eV or only one search found the ion. Of 57 with a transition metal, 54 kept their ionisation energies and adiabatic affinity within 0.05 eV (about 0.5% of an ionisation energy), and in none a value changed by over 0.2 eV or only one search found the ion.", "check_in_a_second_code": "Psi4 1.11 repeated ωB97M-V's single points for 56 small molecules drawn at random, from its own first guess and with no search for the electronic state. Of 99 adiabatic ionisation energies and affinities, 88 agree within 0.02 eV (about 0.2% of an ionisation energy, or 1% of an affinity), and 9 differ by over 0.1 eV. In 8 of those Psi4's total energies are the higher, as they would be if it stopped in a higher state. The median difference is 0.3 meV. ", "doubts": ["Some of these results are doubtful; see the notes after them."], "ionisation": {"vertical_ionisation_energy": {"eV": {"ωB97M-V": 5.81, "PBE0-D3(BJ)": 5.82, "r²SCAN-D4": 5.88, "B2GP-PLYP-D3(BJ)": 5.94}, "agreement": "They agree on its sign, and span 0.13 eV (2% of ωB97M-V's).", "of_which_eV": {"spin–orbit": 0.01}}, "adiabatic_ionisation_energy": {"eV": {"ωB97M-V": 5.73, "PBE0-D3(BJ)": 5.76, "r²SCAN-D4": 5.82, "B2GP-PLYP-D3(BJ)": 5.86}, "agreement": "They agree on its sign, and span 0.13 eV (2% of ωB97M-V's).", "of_which_eV": {"zero-point": 0.07, "spin–orbit": 0.03}}, "the_ion's_relaxation_from_the_neutral's_structure_in_ωB97M-V_eV": -0.17, "the_orbital_that_is_emptied_in_ωB97M-V": {"percent_on": {"W 5d": 75, "C 2p": 24}, "rms_radius_Å": 1.7, "without_that_electron_it_is_a": "quartet"}}, "attachment": {"vertical_electron_affinity": {"eV": {"ωB97M-V": 0.26, "PBE0-D3(BJ)": 0.24, "r²SCAN-D4": 0.26, "B2GP-PLYP-D3(BJ)": 0.47}, "agreement": "They agree on its sign, and span 0.23 eV (88% of ωB97M-V's).", "of_which_eV": {"spin–orbit": 0.01}}, "adiabatic_electron_affinity": {"eV": {"ωB97M-V": 0.35, "PBE0-D3(BJ)": 0.32, "r²SCAN-D4": 0.35, "B2GP-PLYP-D3(BJ)": 0.56}, "agreement": "They agree on its sign, and span 0.24 eV (69% of ωB97M-V's).", "of_which_eV": {"zero-point": 0.1, "spin–orbit": 0.01}}, "anion's_vertical_detachment_energy": {"eV": {"ωB97M-V": 0.28, "PBE0-D3(BJ)": 0.25, "r²SCAN-D4": 0.27, "B2GP-PLYP-D3(BJ)": 0.49}, "agreement": "They agree on its sign, and span 0.24 eV (86% of ωB97M-V's).", "of_which_eV": {"spin–orbit": 0.01}}, "the_ion's_relaxation_from_the_neutral's_structure_in_ωB97M-V_eV": 0.0, "the_extra_electron's_orbital_in_the_relaxed_anion_in_ωB97M-V": {"percent_on": {"W 5d": 75, "W 6s": 17}, "rms_radius_Å": 1.7, "without_that_electron_it_is_a": "triplet"}}, "breaking": {"a_threshold_is": "The least energy that an electron has to bring, for two parts at rest in their lowest forms. An ion can appear later than that, since no barrier or rate of breaking is calculated, and attachment happens only at the molecule's resonances, which aren't calculated either. A negative threshold means that the step gives out energy. To break a bond into neutrals or an ion pair, an electron usually has to excite the molecule first, which can take several eV more than the energy given. Only the breaks that are listed were calculated, and another, such as one within a ligand or the loss of H2 or HX, may need less.", "breaks": [{"parts": [{"species": "WCp", "name": "(cyclopentadienyl)tungsten", "spins": {"WCp": "quartet", "WCp⁺": "quintet", "WCp⁻": "triplet"}, "in_ωB97M-V_eV": {"adiabatic ionisation energy": 6.2, "adiabatic electron affinity": 0.8}}, {"species": "Cp", "name": "cyclopentadienyl radical", "spins": {"Cp": "doublet", "Cp⁺": "triplet", "Cp⁻": "singlet"}, "in_ωB97M-V_eV": {"adiabatic ionisation energy": 8.32, "adiabatic electron affinity": 1.78}}], "thresholds": [{"bond dissociation energy at 0 K": "WCp2 → WCp + Cp", "eV": {"ωB97M-V": 6.05, "PBE0-D3(BJ)": 5.83, "r²SCAN-D4": 5.7, "B2GP-PLYP-D3(BJ)": 6.11}, "agreement": "They agree on its sign, and span 0.41 eV (7% of ωB97M-V's).", "of_which_eV": {"zero-point": -0.2, "spin–orbit": -0.1}}, {"dissociative ionisation": "e⁻ + WCp2 → WCp⁺ + Cp + 2 e⁻", "eV": {"ωB97M-V": 12.25, "PBE0-D3(BJ)": 12.06, "r²SCAN-D4": 11.92, "B2GP-PLYP-D3(BJ)": 12.4}, "agreement": "They agree on its sign, and span 0.48 eV (4% of ωB97M-V's).", "of_which_eV": {"zero-point": -0.15, "spin–orbit": -0.02}, "dissociation_energy_of_WCp2⁺_into_these_in_ωB97M-V_eV": 6.52}, {"dissociative ionisation": "e⁻ + WCp2 → WCp + Cp⁺ + 2 e⁻", "eV": {"ωB97M-V": 14.37, "PBE0-D3(BJ)": 14.08, "r²SCAN-D4": 13.9, "B2GP-PLYP-D3(BJ)": 14.29}, "agreement": "They agree on its sign, and span 0.47 eV (3% of ωB97M-V's).", "of_which_eV": {"zero-point": -0.12, "spin–orbit": -0.1}, "dissociation_energy_of_WCp2⁺_into_these_in_ωB97M-V_eV": 8.64}, {"dissociative attachment": "e⁻ + WCp2 → WCp⁻ + Cp", "eV": {"ωB97M-V": 5.25, "PBE0-D3(BJ)": 5.15, "r²SCAN-D4": 4.91, "B2GP-PLYP-D3(BJ)": 5.39}, "agreement": "They agree on its sign, and span 0.48 eV (9% of ωB97M-V's).", "of_which_eV": {"zero-point": -0.23, "spin–orbit": -0.12}, "dissociation_energy_of_WCp2⁻_into_these_in_ωB97M-V_eV": 5.6}, {"dissociative attachment": "e⁻ + WCp2 → WCp + Cp⁻", "eV": {"ωB97M-V": 4.27, "PBE0-D3(BJ)": 4.1, "r²SCAN-D4": 4.01, "B2GP-PLYP-D3(BJ)": 4.27}, "agreement": "They agree on its sign, and span 0.26 eV (6% of ωB97M-V's).", "of_which_eV": {"zero-point": -0.2, "spin–orbit": -0.1}, "dissociation_energy_of_WCp2⁻_into_these_in_ωB97M-V_eV": 4.62}, {"ion pair": "e⁻ + WCp2 → WCp⁺ + Cp⁻ + e⁻", "eV": {"ωB97M-V": 10.47, "PBE0-D3(BJ)": 10.33, "r²SCAN-D4": 10.23, "B2GP-PLYP-D3(BJ)": 10.57}, "agreement": "They agree on its sign, and span 0.34 eV (3% of ωB97M-V's).", "of_which_eV": {"zero-point": -0.15, "spin–orbit": -0.02}}]}], "notes": ["In ωB97M-V the lowest dissociative ionisation here is e⁻ + WCp2 → WCp⁺ + Cp + 2 e⁻, at 12.25 eV. It's the lowest in the other methods too.", "In ωB97M-V the lowest dissociative attachment here is e⁻ + WCp2 → WCp + Cp⁻, at 4.27 eV. It's the lowest in the other methods too."]}, "structures": [{"species": "WCp2", "spin": "triplet", "⟨S²⟩_in_ωB97M-V": 2.01, "spins_relaxed": ["singlet", "triplet"], "electronic_energies_of_other_low_spins_over_this_one_eV": {"singlet": {"ωB97M-V": 0.17, "PBE0-D3(BJ)": 0.17, "r²SCAN-D4": 0.16, "B2GP-PLYP-D3(BJ)": 0.16, "note": "This is a mixture of spins (⟨S²⟩ is 0.99 in ωB97M-V), so the pure singlet's gap may differ much. It's probably about twice as large."}}, "in_ωB97X-D3(BJ)": {"parts": [{"part": "W", "count": 1, "Hirshfeld_charge_e": 0.2, "Hirshfeld_spin": 1.59}, {"part": "Cp", "count": 2, "distances_Å": {"W–C": [2.227, 2.259, 2.275, 2.329, 2.34]}, "Hirshfeld_charge_e": -0.1, "Hirshfeld_spin": 0.21}], "angles_degrees": {"Cp–W–Cp": [177]}, "zero_point_energy_eV": 4.582, "atoms_Å": "W 0.000 0.000 0.000; C -1.107 -1.843 0.896; C 0.257 -1.807 1.330; C 1.095 -1.933 0.160; C 0.224 -2.038 -0.984; C -1.125 -1.986 -0.516; H -1.984 -1.764 1.538; H 0.597 -1.761 2.364; H 2.179 -2.031 0.153; H 0.534 -2.183 -2.018; H -2.018 -2.025 -1.140; C -0.735 2.042 -0.874; C -0.722 2.147 0.542; C 0.617 1.929 0.999; C 1.444 1.687 -0.160; C 0.591 1.755 -1.321; H -1.614 2.141 -1.510; H -1.587 2.349 1.172; H 0.959 2.001 2.031; H 2.527 1.576 -0.165; H 0.907 1.656 -2.358"}}, {"species": "WCp2⁺", "spin": "quartet", "⟨S²⟩_in_ωB97M-V": 3.77, "spins_relaxed": ["doublet", "quartet"], "electronic_energies_of_other_low_spins_over_this_one_eV": {"doublet": {"ωB97M-V": 0.54, "PBE0-D3(BJ)": 0.55, "r²SCAN-D4": 0.46, "B2GP-PLYP-D3(BJ)": 0.51, "note": "This is a mixture of spins (⟨S²⟩ is 1.73 in ωB97M-V), so the pure doublet's gap may differ much."}}, "starts_relaxed": {"by the learned potential": 40, "by DFT": 4}, "in_ωB97X-D3(BJ)": {"parts": [{"part": "W", "count": 1, "Hirshfeld_charge_e": 0.45, "Hirshfeld_spin": 2.49}, {"part": "Cp", "count": 2, "distances_Å": {"W–C": [2.32, 2.321, 2.321, 2.321, 2.321]}, "Hirshfeld_charge_e": 0.27, "Hirshfeld_spin": 0.26}], "angles_degrees": {"Cp–W–Cp": [180]}, "zero_point_energy_eV": 4.656, "atoms_Å": "W 0.000 0.000 0.000; C -1.159 -1.807 0.880; C 0.193 -1.896 1.325; C 1.025 -2.074 0.179; C 0.186 -2.098 -0.975; C -1.164 -1.933 -0.542; H -2.036 -1.677 1.515; H 0.531 -1.849 2.361; H 2.109 -2.188 0.186; H 0.516 -2.232 -2.005; H -2.046 -1.918 -1.184; C -0.801 1.995 -0.874; C -0.780 2.116 0.548; C 0.578 2.024 0.978; C 1.395 1.846 -0.178; C 0.543 1.828 -1.322; H -1.688 2.037 -1.507; H -1.647 2.267 1.192; H 0.930 2.091 2.008; H 2.482 1.752 -0.186; H 0.864 1.718 -2.359"}}, {"species": "WCp2⁻", "spin": "doublet", "⟨S²⟩_in_ωB97M-V": 0.75, "spins_relaxed": ["doublet", "quartet"], "starts_relaxed": {"by the learned potential": 28, "by DFT": 3}, "in_ωB97X-D3(BJ)": {"parts": [{"part": "W", "count": 1, "Hirshfeld_charge_e": 0.03, "Hirshfeld_spin": 0.7}, {"part": "Cp", "count": 2, "distances_Å": {"W–C": [2.246, 2.248, 2.315, 2.318, 2.361]}, "Hirshfeld_charge_e": -0.52, "Hirshfeld_spin": 0.15}], "angles_degrees": {"Cp–W–Cp": [177]}, "zero_point_energy_eV": 4.487, "atoms_Å": "W 0.000 0.000 0.000; C 0.742 -2.080 0.834; C 0.675 -2.135 -0.586; C -0.688 -1.899 -0.981; C -1.461 -1.694 0.225; C -0.560 -1.807 1.340; H 1.644 -2.206 1.435; H 1.509 -2.357 -1.253; H -1.085 -1.986 -1.994; H -2.546 -1.594 0.287; H -0.828 -1.730 2.395; C -0.271 1.769 -1.355; C -1.044 1.984 -0.151; C -0.115 2.117 0.940; C 1.203 1.987 0.421; C 1.119 1.771 -0.984; H -0.661 1.734 -2.374; H -2.122 2.140 -0.095; H -0.371 2.320 1.981; H 2.124 2.030 1.004; H 1.967 1.668 -1.662"}}], "notes_on_the_results": {"doubts": ["The sextet of WCp lies too close to its quartet to be sure of its spin.", "WCp keeps 1 imaginary mode, of up to 73i cm⁻¹, which pushing the atoms that way didn't remove.", "The methods disagree on the spin of WCp⁺: the triplet is lower in B2GP-PLYP-D3(BJ), by up to 0.04 eV. The relaxed WCp⁺ is taken as the quintet in every method.", "The methods disagree on the spin of WCp⁻: the singlet is lower in B2GP-PLYP-D3(BJ), by up to 0.04 eV. The relaxed WCp⁻ is taken as the triplet in every method.", "The quintet of WCp⁻ lies too close to its triplet to be sure of its spin.", "The septet of WCp⁻ lies too close to its triplet to be sure of its spin.", "In the reference determinant of B2GP-PLYP-D3(BJ), WCp⁻ is a mixture of spins (⟨S²⟩ is 2.57, against 2.00 for a pure triplet), which makes B2GP-PLYP-D3(BJ) less sure."]}, "run_times": ["ωB97X-D3(BJ) relaxations of a neutral species, with its vibrations, and its single points in four functionals and with spin–orbit coupling, and its ions at that structure, its Hartree–Fock orbitals and its dipole in small fields, in PySCF (21 atoms): 3,526 s on 16 vCPUs (AMD EPYC).", "search over the ions' shapes, conformers and spins, with the learned potential OrbMol-v2, 3 runs (10 to 21 atoms): 28 to 213 s each on 4 vCPUs (AMD EPYC).", "ωB97X-D3(BJ) relaxations of a cation, with its vibrations, and its single points in four functionals and with spin–orbit coupling, in PySCF (21 atoms): 1,462 s on 16 vCPUs (AMD EPYC).", "ωB97X-D3(BJ) relaxations of an anion, with its vibrations, and its single points in four functionals and with spin–orbit coupling, in PySCF (21 atoms): 2,451 s on 16 vCPUs (AMD EPYC).", "search over shapes, conformers and spins, with the learned potential OrbMol-v2 (11 atoms): 56 s on 4 vCPUs (AMD EPYC).", "ωB97X-D3(BJ) relaxations of a neutral species, with its vibrations, and its single points in four functionals and with spin–orbit coupling, and its ions at that structure, its Hartree–Fock orbitals and its dipole in small fields, in PySCF (11 atoms): 2,002 s on 8 vCPUs (Intel Xeon).", "ωB97X-D3(BJ) relaxations of a cation, with its vibrations, and its single points in four functionals and with spin–orbit coupling, in PySCF (11 atoms): 1,212 s on 8 vCPUs (AMD EPYC).", "ωB97X-D3(BJ) relaxations of an anion, with its vibrations, and its single points in four functionals and with spin–orbit coupling, in PySCF (11 atoms): 3,289 s on 8 vCPUs (AMD EPYC).", "ωB97X-D3(BJ) relaxations of a neutral species, with its vibrations, and its single points in four functionals and with spin–orbit coupling, and its ions at that structure, its Hartree–Fock orbitals and its dipole in small fields, in PySCF (10 atoms): 519 s on 4 vCPUs (AMD EPYC).", "ωB97X-D3(BJ) relaxations of a cation, with its vibrations, and its single points in four functionals and with spin–orbit coupling, in PySCF (10 atoms): 537 s on 4 vCPUs (AMD EPYC).", "ωB97X-D3(BJ) relaxations of an anion, with its vibrations, and its single points in four functionals and with spin–orbit coupling, in PySCF (10 atoms): 441 s on 4 vCPUs (AMD EPYC)."]}